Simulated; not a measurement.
{"formula": "Na2Au2Zn", "space_group": "Immm", "property": "orbital make-up of the electronic states", "method": {"name": "r²SCAN, with Löwdin's projections of the states", "program": "our DFT code", "known_error": "In our tests on 61 crystals, our DFT code and VASP agreed within 0.05 eV on a centre and 1 point on a share nine times in ten, but another choice of orbitals often changes a share by 10 to 60% of itself, and typically moves a centre by 0.1 eV, or by 0.3 for an early metal's d and 0.7 for a metal's p."}, "notes": ["Our DFT code projects the states on free atoms' orbitals, made orthogonal by Löwdin's method, and our own script averages over energy, so counts and shares are approximate.", "A shell's centre is the mean energy of the middle 80% of its filled states, over all its element's atoms, and its marks are the means around their 10% and 90% points. Its count includes its share of the bonds, so a formally empty shell has one too.", "In our tests against measurement (in arXiv:1505.05245 and arXiv:2007.11150), r²SCAN put the d states of Zn and Cd 1.6 to 3.2 eV too high.", "Energies are from the Fermi level, and states are counted down to −12 eV, or −17 for Zn 3d. A shell may have gaps between its marks, so its centre is a mean and needn't be a level. Weight in a distant band can pull a mark far out, and the centre too.", "Densities of states are of both spins, and are converged to about 5%, except beside narrow peaks and in dips. Those at the Fermi level are averaged over about 0.1 eV, so beside a steep edge they take in its tail.", "These states are calculated without spin–orbit coupling, which would split Au 5d."], "caution": "Some of these results are doubtful; see the notes after them.", "values": {"filled_shells": {"Au 5d": {"electrons_per_atom": 9.8, "centre_eV": -4.64, "lower_mark_eV": -6.0, "upper_mark_eV": -3.6}, "Zn 3d": {"electrons_per_atom": 10.0, "centre_eV": -7.62, "lower_mark_eV": -7.9, "upper_mark_eV": -6.9}}, "states_at_the_fermi_level_per_eV_per_atom": 0.29, "mean_states_per_eV_per_atom_in_ranges_from_the_fermi_level": {"−1.5 to 0 eV": 0.24, "−0.3 to 0 eV": 0.27, "0 to 0.3 eV": 0.31, "0 to 1.5 eV": 0.35}, "shares_at_the_fermi_level_percent": {"Au 5d": 7, "the rest": 93}, "states_at_the_fermi_level_per_eV_per_atom_of_its_element": {"Au 5d": 0.047, "Zn 3d": 0.005}}, "structure": {"cell": {"a": 4.328, "b": 5.514, "c": 9}, "sites": [["Na", "4i", 0, 0, 0.3036], ["Au", "4g", 0, 0.2566, 0], ["Zn", "2b", 0, 0.5, 0.5]], "relaxed_in": "r²SCAN", "starting_structure": "a calculated one from the Alexandria database"}, "ground_state": {"method": "r²SCAN", "program": "our DFT code", "energy_above_hull_meV_per_atom": 4, "magnetic_order": "none"}, "notes_on_the_results": {"notes": ["Within 1.5 eV of the Fermi level the density of states, per eV and atom and averaged over about 0.1 eV, is highest (0.43) at +0.90 eV. Within 1.5 eV of the Fermi level it is lowest (0.21) at −1.25 eV.", "The rest of the states lies in shells that aren't named, such as most elements' outer s, or in no orbital, as between the atoms. At the Fermi level it is so large that the named shells are a poor description. Most metals' empty p shells aren't projected on, so their neighbours' counts and shares take in part of that weight."]}, "run_times": {"this_property": ["Our DFT code, r²SCAN single point with density of states (5 atoms, 9×9×9 k-mesh, 17×17×17 k-mesh for the density of states): 26 s on 16 vCPUs (Intel Xeon)."]}}